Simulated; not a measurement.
{"formula": "AgNb(PO4)2", "space_group": "C2/m", "property": "large polarons", "method": {"name": "r²SCAN, by Fröhlich's model and Feynman's solution of it, from the band masses, the Born charges and the vibrations at Γ", "program": "dft", "known_error": "In our tests on six simple semiconductors and halides, the electrons' coupling lay within 20% of the value that follows from measurements in five (listed by Devreese, arXiv:cond-mat/0004497) and was half of it in CuCl (whose measured phonon we took from memory), and holes, edges of d or f bands and compounds of Pb, Bi or Po weren't tested."}, "notes": ["Masses are in electron masses, at the polar phonons' energy from each band edge, and α is the Fröhlich coupling. The model leaves out short-range forces, which can trap a carrier whatever its α.", "Here k is in the reciprocal vectors of the cell that is given.", "The remaining notes are on the crystal's structure and ground state.", "r²SCAN puts Cu's and Ag's filled d levels too high, so such a compound's gap is typically 0.8 to 1.5 eV too narrow, and can close."], "values": {"electron_frohlich_coupling": 4.29, "electron_polaron_binding_meV": 304, "electron_polaron_mass_m_e": null, "hole_frohlich_coupling": null, "hole_polaron_binding_meV": null, "hole_polaron_mass_m_e": null, "mean_longitudinal_polar_phonon_meV": 71}, "structure": {"cell": {"a": 8.635, "b": 5.275, "c": 8.038, "beta": 98.95}, "sites": [["Ag", "2a", 0, 0, 0], ["Nb", "2c", 0, 0, 0.5], ["P", "4i", 0.3177, 0, 0.2892], ["O", "4i", 0.1997, 0, 0.4176], ["O", "4i", 0.2401, 0, 0.1112], ["O", "8j", 0.076, 0.2647, 0.6672]], "relaxed_in": "r²SCAN", "starting_structure": "a calculated one from the Alexandria database"}, "ground_state": {"method": "r²SCAN", "program": "dft", "energy_above_hull_meV_per_atom": 16, "magnetic_order": "none"}, "notes_on_the_results": {"notes": ["ε∞ is 3.31 and ε₀ is 10.2, and 1/ε∞ − 1/ε₀, as a mean over directions, is 0.202. The longitudinal polar modes that screen most lie between 36 and 151 meV. One mean stands for them only roughly.", "Electrons, at Γ: the conductivity mass is 1.7, and α uses ⟨√m⟩² = 1.9. Summed over the polar modes, α is 4.29, and with a mean phonon of 67 meV the length √(ħ/2mω) is 5.4 Å. The polaron is bound by 304 meV, and its mass is 6.8. With the band's anisotropy, the coupling adds to the polaron's mass, to first order, as α = 5.63 would in a round band. By direction and band, the masses run from about 0.72 to 13 or more, so one mass stands for them only roughly. The polaron's mass counts as no value, since at so strong a coupling it rises steeply with any error in α, and the carrier may trap itself. Another valley at a point near k = (1, 0, −0.5), 0.09 eV further from the gap, is left out.", "Holes, at the zone-boundary point k = (0.5, 0.5, −0.5): the conductivity mass is 7.6, and α uses ⟨√m⟩² = 6.7. Summed over the polar modes, α is 7.64, and with a mean phonon of 74 meV the length √(ħ/2mω) is 2.8 Å. The polaron is bound by 672 meV, and its mass is 340. With the band's anisotropy, the coupling adds to the polaron's mass, to first order, as α = 10.27 would in a round band. By direction and band, the masses run from about 2.2 to 33 or more, so one mass stands for them only roughly. The polaron's binding and mass are unsure, since so strongly coupled a carrier may well trap itself and hop, which a large polaron's model doesn't describe. Many carriers would lie further from the edge than the band was followed, so the conductivity mass and the polaron's mass are rough. None of these numbers for the holes counts as a value, since in r²SCAN another valley at a point near k = (0, 0.07, 0.5), or a flat stretch of the band, lies within 0.05 eV of their edge, and the model leaves that out.", "Each band within 0.12 eV of an edge is calculated out to 0.4 Å⁻¹ from it, and interpolated smoothly between the calculated directions. The conductivity mass is from the carriers' mean squared speed in those bands, by Boltzmann's weights. Their kT is set to two fifths of the phonons' energy, so that a parabolic band's current would be carried at that energy.", "For the coupling and the range of masses, a band is taken as a parabola in each direction, which understates α and the polaron's mass where it flattens further out. Where it doesn't reach the phonons' energy, the parabola is fitted where it comes nearest to that, and is rough. In the coupling, a split-off band counts by its Boltzmann factor at 300 K, or is left out if it's over 0.04 eV away and flat in some direction. A polaron's mass is the conductivity mass times the factor that Feynman's whole solution gives for the ellipsoid that best fits its band."]}, "run_times": {"this_property": ["r²SCAN DFPT Γ-point phonons, permittivity and Born charges with their ground state (12 atoms, 96 k-points, further k-points of its own for the field's response): 28 s on 16 vCPUs (AMD EPYC).", "r²SCAN single point with band energies, 2 runs (12 atoms, 63 k-points): 11 s (bands at 105 k-points) and 13 s (bands at 189 k-points) on 16 vCPUs (AMD EPYC).", "r²SCAN single point with band energies, 5 runs (12 atoms, 63 k-points): from 5 s (bands at 15 k-points) to 7 s (bands at 9 k-points) on 4 vCPUs (AMD EPYC), summing to 32 s.", "r²SCAN single point with band energies (12 atoms, 63 k-points, bands at 169 k-points): 32 s on 4 vCPUs (Intel Xeon).", "Together these used 18 vCPU-minutes."]}}